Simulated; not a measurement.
{"formula": "Ti2Cu4Zn", "space_group": "Immm", "property": "orbital make-up of the electronic states", "method": {"name": "r²SCAN, with Löwdin's projections of the states", "program": "our DFT code", "known_error": "In our tests on 61 crystals, our DFT code and VASP agreed within 0.05 eV on a centre and 1 point on a share nine times in ten, but another choice of orbitals often changes a share by 10 to 60% of itself, and typically moves a centre by 0.1 eV, or by 0.3 for an early metal's d and 0.7 for a metal's p."}, "notes": ["Our DFT code projects the states on free atoms' orbitals, made orthogonal by Löwdin's method, and our own script averages over energy, so counts and shares are approximate.", "A shell's centre is the mean energy of the middle 80% of its filled states, over all its element's atoms, and its marks are the means around their 10% and 90% points. Its count includes its share of the bonds, so a formally empty shell has one too.", "In our tests against measurement (in arXiv:1505.05245 and arXiv:2007.11150), r²SCAN put the d states of Zn and Cd 1.6 to 3.2 eV too high.", "Energies are from the Fermi level, and states are counted down to −12 eV, or −17 for Ti 3d and Zn 3d. A shell may have gaps between its marks, so its centre is a mean and needn't be a level. Weight in a distant band can pull a mark far out, and the centre too.", "Densities of states are of both spins, and are converged to about 5%, except beside narrow peaks and in dips. Those at the Fermi level are averaged over about 0.1 eV, so beside a steep edge they take in its tail.", "The rest of the states lies in shells that aren't named, such as most elements' outer s, or in no orbital, as between the atoms. Most metals' empty p shells aren't projected on, so their neighbours' counts and shares take in part of that weight."], "values": {"filled_shells": {"Ti 3d": {"electrons_per_atom": 3.1, "centre_eV": -1.54, "lower_mark_eV": -4.5, "upper_mark_eV": -0.3}, "Cu 3d": {"electrons_per_atom": 9.7, "centre_eV": -3.27, "lower_mark_eV": -4.6, "upper_mark_eV": -2.0}, "Zn 3d": {"electrons_per_atom": 9.9, "centre_eV": -7.36, "lower_mark_eV": -7.7, "upper_mark_eV": -7.0}}, "states_at_the_fermi_level_per_eV_per_atom": 0.56, "mean_states_per_eV_per_atom_in_ranges_from_the_fermi_level": {"−1.5 to 0 eV": 0.64, "−0.3 to 0 eV": 0.58, "0 to 0.3 eV": 0.51, "0 to 1.5 eV": 0.61}, "shares_at_the_fermi_level_percent": {"Ti 3d": 61, "Cu 3d": 12, "the rest": 27}, "states_at_the_fermi_level_per_eV_per_atom_of_its_element": {"Ti 3d": 1.19, "Cu 3d": 0.11, "Zn 3d": 0.016}}, "structure": {"cell": {"a": 2.555, "b": 4.163, "c": 17.323}, "sites": [["Ti", "4i", 0, 0, 0.4158], ["Cu", "4i", 0, 0, 0.1486], ["Cu", "4j", 0.5, 0, 0.274], ["Zn", "2a", 0, 0, 0]], "relaxed_in": "r²SCAN", "starting_structure": "a calculated one from the Alexandria database"}, "ground_state": {"method": "r²SCAN", "program": "our DFT code", "energy_above_hull_meV_per_atom": 81, "magnetic_order": "none"}, "notes_on_the_results": {"notes": ["Within 1.5 eV of the Fermi level the density of states, per eV and atom and averaged over about 0.1 eV, is highest (0.83) at −0.80 eV. Within 1.5 eV of the Fermi level it is lowest (0.45) at the upper end of that range."]}, "run_times": {"this_property": ["Our DFT code, r²SCAN single point with density of states (7 atoms, 14×14×14 k-mesh, 26×26×26 k-mesh for the density of states): 72 s on 16 vCPUs (AMD EPYC)."]}}